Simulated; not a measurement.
{"formula": "Ti4MnIr3", "space_group": "I4/mmm", "property": "Bader charges", "method": {"name": "r²SCAN, with Bader's analysis of the density", "program": "our DFT code", "known_error": "In our tests on over 100 crystals, our DFT code's and VASP's mean charges of an element differed by 0.01 e in the median, and by about 0.3 e at most, in perchlorates, where our DFT code's match a calculation with all the electrons."}, "notes": ["Sites are numbered by element in the order of the structure's list, and are given only where an element's atoms differ by 0.05 e or more.", "A Bader charge is not an oxidation state: in a salt it's usually smaller, and in an alloy it also counts how the atoms share the space.", "Our own script averages the atoms' charges, and gives any maximum of the density on a bond between two like atoms of a non-metal or metalloid to those atoms.", "Electrons between the atoms, as in an electride, count as an atom's unless the density has a maximum there.", "The values leave out spin–orbit coupling."], "values": {"mean_charges_e": {"Ti": 1.48, "Mn": -0.44, "Ir": -1.83}, "charges_of_unlike_sites_e": {"Ir1": -2.26, "Ir2": -1.62}, "mean_basin_volumes_Å3": {"Ti": 9.0, "Mn": 14.0, "Ir": 21.8}}, "structure": {"cell": {"a": 4.263, "c": 12.695}, "sites": [["Ti", "8g", 0, 0.5, 0.1203], ["Mn", "2a", 0, 0, 0], ["Ir", "2b", 0, 0, 0.5], ["Ir", "4e", 0, 0, 0.2428]], "relaxed_in": "r²SCAN", "starting_structure": "a calculated one from the Alexandria database"}, "ground_state": {"method": "r²SCAN", "program": "our DFT code", "energy_above_hull_meV_per_atom": 42, "magnetic_order": "none"}, "run_times": {"this_property": ["Our DFT code, r²SCAN single point with Bader charges (8 atoms, 800 k-points): 22 s on 4 vCPUs (AMD EPYC)."]}}